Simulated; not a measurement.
{"film": "amorphous Si₄O₅N₂", "guest": "Zr", "charge": "+1", "method": "Plane-wave PAW DFT in our DFT code, at Γ, in fixed periodic cells with one added atom of the guest. Many starts were proposed by a learned potential, and r²SCAN found every structure here, with a cutoff of 330 eV, coarse grids and a held total spin. Energies are single points at those structures, with a free spin and the program's search for lower electronic states, in r²SCAN, r²SCAN+rVV10 and PBEsol at 570 eV, and in HSE06 and DD-PBE0 at 510 eV. (The cutoffs are smooth, and the program's warnings quote their upper ends, 10% higher.) Another method may prefer another site, spin or path than r²SCAN's. DD-PBE0 is PBE0 with 1/ε∞ of exact exchange, here 0.39. A full shell with a wide gap was tested for a magnetic state only in r²SCAN. There is no spin–orbit coupling, and no thermal or zero-point term. A cell's highest filled and lowest empty Kohn–Sham levels are given where they lie at the guest, shifted for its images, which can put them outside the gap.", "cells": "The film is modelled by 6 periodic cells, with no surface, which were chosen from 32 for a low energy, a wide gap and few dangling bonds. First learned NEP potentials quenched them from the melt at a median rate of about 4 K/ps and a chosen density, with springs against gas molecules, and the learned PET-MAD-S 1.6 annealed those. r²SCAN, in an earlier build of our DFT code, then aged each by keeping whichever of over 100 local disturbances lowered it, and r²SCAN+rVV10 relaxed it to zero stress. This record uses 2 of them.", "check_against_measurements": "This film and charge haven't been checked. In the method's main check, which it missed, singly charged ions' barriers in SiO₂ and As₂Se₃ were about a quarter too low. Six looser comparisons were from 56% too low to 31% too high, and four disputed or doubtful measurements were missed by factors of 2 to 9.", "known_errors": "Cells' barriers scatter by a median 21% of their mean. A missed chain leaves a barrier too high, and a missed site too low. Searched twice as hard from another seed, 11 barriers under 2.8 eV moved by a mean of 7% (37% at worst). Higher ones are usually too high: 11 moved by a mean of 12% (39% at worst), mostly downwards. The RPA, at r²SCAN's structures, differed from 113 full shells' barriers by a mean of 4%, and VASP's r²SCAN from 14 barriers by 1%. In cells four times as large, 9 barriers at charge +1 moved by a mean of 1.4%, and 3 other saddles weren't found again. Real films have rarer and deeper traps, and other defects, than a few small cells do.", "film_alone": {"atoms_in_a_cell": {"N": 20, "O": 50, "Si": 40}, "density_g_per_cm3": 2.5, "r²SCAN_permittivity_at_Γ_as_a_median_of_three_cells": {"static": 4.71, "optical": 2.55}, "gap_at_Γ_eV": {"r²SCAN": 4.7, "r²SCAN+rVV10": 4.6, "PBEsol": 4.09, "HSE06": 5.65, "DD-PBE0": 7.7}}, "definitions": "A cell's barrier is the highest top on the lowest chain of hops found that takes the guest from its lowest site to a site at least 10 Å away, and counts from the lowest site. The search, in r²SCAN, pulled the guest from the low sites in many directions, ran elastic bands between some of them, converged the saddles that mattered, and relaxed to both sides of each. The other methods were run only at the first site and r²SCAN's one or two highest tops, so they can miss their own highest. It's that atom's own barrier, with no field and no other defect. The charge is the whole cell's, and the barrier has no correction for its images. The film's strain energy is that of its atoms as they stand, with the guest taken away, over the untouched film. Its lasting change compares the last site with the first, each emptied and relaxed. Two of the film's atoms count as bonded up to 0.33 Å over their covalent radii's sum, unless both are Si, Ge, B or P and they share two or more N, O or C neighbours. A bond is listed as broken or made only if their distance also changes by over 0.5 Å, and a metal's contacts with metals, Si or Ge aren't listed.", "this_charge's_mean_energy_over_the_stablest_at_mid-gap_eV": {"r²SCAN": 0.0, "HSE06": 0.0}, "mean_barrier_eV": {"r²SCAN": 4.59, "r²SCAN+rVV10": 4.54, "PBEsol": 4.38, "HSE06": 4.66, "DD-PBE0": 4.77}, "methods_spread_percent_of_r²SCAN's": 8, "methods_agree_on_the_cells'_order": true, "rates": {"about": "log₁₀ of the rate a second of such a move, from each method's mean barrier, with an assumed prefactor of 10¹³ a second, no field, and the film and the charge unchanged. An error of 0.2 eV is 1.5 powers of ten at 400 °C.", "100 °C": {"r²SCAN": -49.0, "r²SCAN+rVV10": -48.3, "PBEsol": -46.2, "HSE06": -49.9, "DD-PBE0": -51.4, "r²SCAN's_slowest_and_fastest_cells": [-53.7, -44.2]}, "400 °C": {"r²SCAN": -21.4, "r²SCAN+rVV10": -21.0, "PBEsol": -19.8, "HSE06": -21.9, "DD-PBE0": -22.7, "r²SCAN's_slowest_and_fastest_cells": [-24.0, -18.7]}}, "by_cell": {"cell 1": {"search": "9 paths that a learned potential proposed, 553 pulls (217 of them drawing together atoms of the film that had lost a bond) and 18 bands met 278 sites and 51 converged saddles, in 21,907 force calls, of which the last 7,643 gained little or nothing.", "barrier_eV": {"r²SCAN": 4.94, "r²SCAN+rVV10": 4.9, "PBEsol": 4.75, "HSE06": 4.95, "DD-PBE0": 5.01}, "r²SCAN": {"lowest_site": {"film's_bonds_changed": {"broken": {"Si–N": 4, "Si–O": 4}, "made": {"Si–N": 2, "Si–O": 3}}, "neighbours_Å": "O 1.94, N 2.06, N 2.08, O 2.19, O 2.65, O 2.96", "guest's_Bader_charge_e": 2.53, "cell's_moment_μB": 1.0, "guest's_Hirshfeld_moment_μB": 0.03, "highest_filled_level": {"over_the_film's_valence_edge_eV": 1.55, "share_on_the_guest": 0.02}, "lowest_empty_level": {"over_the_film's_valence_edge_eV": 3.23, "share_on_the_guest": 0.47}, "film's_strain_energy_eV": 9.3, "atoms_within_3.6_Å_of_the_guest_xyz": "O -0.02 0.47 1.89; N 1.73 1.00 -0.48; N -1.73 0.86 -0.78; O 0.18 -2.18 0.10; O 0.23 -1.32 -2.29; O -2.67 -0.93 0.86; O 2.69 -1.35 -0.43; Si -3.04 0.56 0.28; Si 0.37 -2.77 -1.48; Si 2.23 2.05 0.91; Si 2.96 0.05 -1.25; Si -1.53 2.18 -1.83; Si 0.93 1.45 2.80; O -0.96 -2.03 2.51; O -0.32 3.10 -1.29; Si -0.11 -3.03 1.56; O -2.73 1.53 1.53"}, "highest_top": {"distance_from_the_lowest_site_Å": 9.0, "film's_bonds_changed_since_then": {"broken": {"Si–N": 2, "Si–O": 1, "Si–Si": 1}, "made": {"Si–N": 3, "Si–O": 2, "Si–Si": 1}}, "neighbours_Å": "O 2.11, O 2.19, O 2.31, O 2.35", "cell's_moment_μB": 1.0, "guest's_Hirshfeld_moment_μB": 0.91, "lowest_empty_level": {"over_the_film's_valence_edge_eV": 0.66, "share_on_the_guest": 0.77}, "film's_strain_energy_eV": 9.02, "atoms_within_3.6_Å_of_the_guest_xyz": "O 0.65 -1.49 1.35; O -1.68 0.06 -1.40; O 1.56 0.74 1.54; O -2.00 -0.96 0.80; Si -2.97 -0.21 -0.32; Si 1.73 -0.69 2.38; O 3.12 0.49 -0.26; Si -0.05 -3.06 1.14; O 0.08 -3.24 -0.50; Si 3.01 1.49 0.99; N -0.12 3.43 0.91; N -0.17 -0.27 -3.54"}, "hops": [{"top_eV": 3.45, "neighbours_at_the_top_Å": "O 1.97, N 2.10, O 2.11, N 2.19, N 2.23", "next_site_eV": 1.3, "neighbours_there_Å": "O 2.02, O 2.17, N 2.17, N 2.36, N 2.42", "guest_moves_Å": 2.3, "film's_largest_move_Å": 2.3, "lesser_sites_passed": 3}, {"top_eV": 3.96, "neighbours_at_the_top_Å": "O 1.89, O 2.38, N 2.38, O 2.53, O 2.94, N 3.00", "next_site_eV": 0.29, "neighbours_there_Å": "O 1.93, O 1.96, O 2.25, N 2.73", "guest_moves_Å": 4.2, "film's_largest_move_Å": 1.9, "lesser_sites_passed": 8}, {"top_eV": 3.51, "neighbours_at_the_top_Å": "O 2.03, O 2.12, N 2.23, O 2.29", "next_site_eV": 1.84, "neighbours_there_Å": "O 1.94, N 2.13, O 2.29, O 2.49", "guest_moves_Å": 0.8, "film's_largest_move_Å": 1.3, "lesser_sites_passed": 2}, {"top_eV": 4.59, "neighbours_at_the_top_Å": "O 1.84, O 2.16, O 2.24, N 2.87", "next_site_eV": 1.55, "neighbours_there_Å": "O 1.95, N 2.14, O 2.25, O 2.26, O 2.44, N 2.94", "guest_moves_Å": 4.4, "film's_largest_move_Å": 1.8, "lesser_sites_passed": 3}, {"top_eV": 4.77, "neighbours_at_the_top_Å": "O 1.84, O 2.05", "next_site_eV": 1.31, "neighbours_there_Å": "N 2.05, O 2.16, O 2.21, O 2.31, O 2.46", "guest_moves_Å": 3.9, "film's_largest_move_Å": 1.3, "lesser_sites_passed": 1}, {"top_eV": 4.94, "neighbours_at_the_top_Å": "O 2.11, O 2.19, O 2.31, O 2.35", "next_site_eV": 4.09, "neighbours_there_Å": "O 2.17, O 2.25, O 2.35, N 2.40, O 2.68, O 2.97", "guest_moves_Å": 8.2, "film's_largest_move_Å": 0.6, "lesser_sites_passed": 3}], "film's_bonds_changed_at_the_end": {"broken": {"Si–N": 2, "Si–O": 1, "Si–Si": 1}, "made": {"Si–N": 3, "Si–O": 2, "Si–Si": 1}}, "lasting_change_in_the_film_eV": 2.8}}, "cell 2": {"search": "10 paths that a learned potential proposed, 689 pulls (199 of them drawing together atoms of the film that had lost a bond) and 13 bands met 218 sites and 65 converged saddles, in 22,399 force calls, of which the last 7,125 gained little or nothing.", "barrier_eV": {"r²SCAN": 4.24, "r²SCAN+rVV10": 4.19, "PBEsol": 4.0, "HSE06": 4.38, "DD-PBE0": 4.54}, "r²SCAN": {"lowest_site": {"film's_bonds_changed": {"broken": {"Si–N": 1, "Si–O": 1}}, "neighbours_Å": "O 1.90, N 2.10, O 2.32, O 2.48, Si 2.73, N 2.93", "guest's_Bader_charge_e": 2.29, "cell's_moment_μB": 1.0, "lowest_empty_level": {"over_the_film's_valence_edge_eV": 2.39, "share_on_the_guest": 0.64}, "film's_strain_energy_eV": 7.41, "atoms_within_3.6_Å_of_the_guest_xyz": "O -0.61 -1.11 1.41; N -1.89 0.79 -0.45; O 1.66 -1.52 -0.56; O 1.97 -0.29 1.48; Si 0.67 2.40 1.10; N -0.06 -1.39 -2.58; Si -3.18 -0.36 -0.36; O -0.55 2.32 -2.19; Si 2.86 -1.41 0.62; Si 1.59 -1.87 -2.19; Si -2.04 2.13 -1.52; Si -0.39 -2.41 2.37; O 1.22 1.94 2.57; O -1.06 -3.19 -0.93; Si -1.57 -2.32 -2.18; O 1.87 3.01 0.19"}, "highest_top": {"distance_from_the_lowest_site_Å": 8.3, "film's_bonds_changed_since_then": {"broken": {"Si–N": 1}, "made": {"Si–N": 1, "Si–O": 1}}, "neighbours_Å": "O 2.00, O 2.16, O 2.27, O 2.47, O 2.94", "guest's_Bader_charge_e": 1.91, "cell's_moment_μB": 1.0, "guest's_Hirshfeld_moment_μB": 0.08, "highest_filled_level": {"over_the_film's_valence_edge_eV": 0.69, "share_on_the_guest": 0.55}, "lowest_empty_level": {"over_the_film's_valence_edge_eV": 2.19, "share_on_the_guest": 0.67}, "film's_strain_energy_eV": 5.72, "atoms_within_3.6_Å_of_the_guest_xyz": "O -0.94 -1.40 1.06; O 0.75 -1.49 -1.38; O 1.19 1.24 1.49; O -0.46 0.26 -2.41; Si 0.87 -1.99 1.61; O -0.99 0.85 2.63; Si 0.72 -0.84 -2.89; Si 0.60 0.65 2.97; O 2.63 1.54 -0.68; O 1.07 -0.86 2.85; Si 2.13 2.33 0.66; O -2.80 -0.59 -1.60; O 0.99 3.30 0.07; N 1.76 -2.94 0.42; Si -2.21 -2.50 1.07; Si -2.06 0.12 -2.86"}, "hops": [{"top_eV": 4.07, "neighbours_at_the_top_Å": "N 2.00, O 2.12, O 2.29, O 2.59, N 2.62, N 2.82", "next_site_eV": 1.74, "neighbours_there_Å": "N 2.05, N 2.07, N 2.17, O 2.35, O 2.36, N 2.41", "guest_moves_Å": 4.1, "film's_largest_move_Å": 2.1, "lesser_sites_passed": 7}, {"top_eV": 4.2, "top_is": "the highest point of a pull or a band, as no saddle converged", "neighbours_at_the_top_Å": "N 2.10, N 2.16, N 2.39, O 2.47, O 2.55, N 2.64, N 2.71", "next_site_eV": 2.81, "neighbours_there_Å": "N 1.99, N 2.07, N 2.37, O 2.46, N 2.58, O 2.60, O 2.65, N 2.72", "guest_moves_Å": 0.8, "film's_largest_move_Å": 1.6, "lesser_sites_passed": 1}, {"top_eV": 3.95, "neighbours_at_the_top_Å": "N 2.10, O 2.12, O 2.13, O 2.34, Si 2.42, O 2.50", "next_site_eV": 3.06, "neighbours_there_Å": "O 1.91, O 2.12, N 2.20, O 2.32, Si 2.56, O 2.90", "guest_moves_Å": 3.4, "film's_largest_move_Å": 1.2, "lesser_sites_passed": 3}, {"top_eV": 3.82, "neighbours_at_the_top_Å": "O 1.87, O 2.08, O 2.22, Si 2.61, O 2.92, N 2.98", "next_site_eV": 3.29, "neighbours_there_Å": "O 1.86, O 2.17, O 2.29, O 2.45, Si 2.73, O 2.80", "guest_moves_Å": 1.2, "film's_largest_move_Å": 1.0}, {"top_eV": 4.24, "neighbours_at_the_top_Å": "O 2.00, O 2.16, O 2.27, O 2.47, O 2.94", "next_site_eV": 3.29, "neighbours_there_Å": "O 2.27, O 2.47, O 2.52, O 2.56, O 2.57, O 2.67, N 2.96", "guest_moves_Å": 0.7, "film's_largest_move_Å": 1.3, "lesser_sites_passed": 1}, {"top_eV": 3.92, "neighbours_at_the_top_Å": "O 2.30, O 2.30, O 2.45, N 2.47, O 2.90, O 2.94", "next_site_eV": 3.78, "neighbours_there_Å": "O 2.31, O 2.37, O 2.40, O 2.42, N 2.52, O 2.59", "guest_moves_Å": 1.5, "film's_largest_move_Å": 0.3}], "film's_bonds_changed_at_the_end": {"broken": {"Si–N": 1}, "made": {"Si–N": 1, "Si–O": 1}}, "lasting_change_in_the_film_eV": 1.27}}}, "doubts": ["Some of these results are doubtful; see the notes after them."], "notes_on_the_results": {"doubts": ["In cell 1 the guest leaves the film damaged, so a lower way probably exists, which may be a collective one.", "At the lowest site in cell 2, in r²SCAN, r²SCAN+rVV10, PBEsol, HSE06 and DD-PBE0, much of the spin lies in the film, away from the guest.", "At the highest top in cell 2, in r²SCAN, r²SCAN+rVV10, PBEsol, HSE06 and DD-PBE0, much of the spin lies in the film, away from the guest.", "In cell 2 the guest leaves the film damaged, so a lower way probably exists, which may be a collective one."]}, "run_times": ["further relaxations at one charge, in r²SCAN at the searches' cutoff, in our DFT code, 2 runs (111 atoms): 103 to 165 s each on one H100.", "a stretch of the search for hops, in r²SCAN at the searches' cutoff, in our DFT code, 5 runs (111 atoms): 795 to 4,110 s each on one H100.", "searches for saddles and their ends with a learned potential, and not DFT, 4 runs (111 atoms): 509 to 611 s each on one shared H100.", "saddles from proposed paths, in r²SCAN at the searches' cutoff, in our DFT code, 2 runs (111 atoms): 409 to 486 s each on one H100.", "bands that could complete a lower chain, in r²SCAN at the searches' cutoff, in our DFT code, 2 runs (111 atoms): 127 to 143 s each on one H100.", "single points in r²SCAN, with the search for lower states, in our DFT code, 8 runs (110 to 111 atoms): 94 to 897 s each on 8 vCPUs (AMD EPYC 9755).", "single points in r²SCAN, then r²SCAN+rVV10, then PBEsol, with the search for lower states, in our DFT code, 6 runs (111 atoms): 175 to 542 s each on 8 vCPUs (AMD EPYC 9755).", "single points in HSE06, then DD-PBE0, with the search for lower states, in our DFT code, 6 runs (111 atoms): 23 to 44 s each on one H100.", "relaxations of the film with the guest taken out, in r²SCAN at the searches' cutoff, in our DFT code, 2 runs (110 atoms): 247 to 395 s each on 4 vCPUs (AMD EPYC 9755)."]}